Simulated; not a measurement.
{"formula": "Ba2LaNbO6", "space_group": "C2/m", "property": "core-level binding energy in X-ray photoemission", "of": {"line": "La 3d5/2"}, "method": {"name": "HSE06 without the valence electrons' spin–orbit coupling, with a core electron taken out of one atom in a supercell of 40 atoms, and the valence electrons relaxed (ΔSCF)", "program": "dft", "known_error": "In our tests without moments, this calculation in HSE06 put 15 measured lines of elements past Ti too low by 0.4 to 2.8 eV, so only differences between one element's crystals should be set against measurements."}, "notes": ["The hole leaves the supercell charged. The DFT code adds 0.53 eV for its periodic images, with the electrons' permittivity of 4.5 that it gives in r²SCAN.", "Counted from the valence band's top, an energy tells as much of that top as of the atom's charge, and a spectrum that is counted from the Fermi level would lie higher.", "A real line of La is often split, since a hole can change the filling of the f shell or couple to it, and this gives only one energy for it.", "The energies are the calculation's own, with no measured line to set their scale. In the supercell, the DFT code's search for a lower state of the electrons was off. Satellites, vibrations and surfaces are left out.", "The remaining notes are on the crystal's structure and ground state.", "In a wide-gap oxide of Ti, V, Nb, Ta, Mo or W, the gap in r²SCAN is typically 0 to 15% below the measured edge of absorption, by our tests."], "values": {"binding_energy_from_the_valence_band_top_eV": 826.34, "counted_from": "the valence band's top"}, "structure": {"cell": {"a": 10.529, "b": 6.092, "c": 6.171, "beta": 125.13}, "sites": [["Ba", "4i", 0.2478, 0, 0.7407], ["La", "2a", 0, 0, 0], ["Nb", "2d", 0, 0.5, 0.5], ["O", "4i", 0.2738, 0, 0.2012], ["O", "8j", 0.0402, 0.2687, 0.3152]], "relaxed_in": "r²SCAN", "starting_structure": "a measured one from the Crystallography Open Database"}, "ground_state": {"method": "r²SCAN", "program": "dft", "energy_above_hull_meV_per_atom": 0, "magnetic_order": "none"}, "notes_on_the_results": {"notes": ["The same calculation in plain r²SCAN gives 828.72 eV. Part of that difference is the core's own, and alike in all of the element's crystals."]}, "run_times": {"this_property": ["HSE06 single point (10 atoms, 36 k-points): 12 s on 16 vCPUs (AMD EPYC).", "r²SCAN DFPT permittivity and Born charges with their ground state (10 atoms, 60 k-points, further k-points of its own for the field's response): 10 s on 16 vCPUs (AMD EPYC).", "pydefect, image-charge correction: 3 s on 4 vCPUs (AMD EPYC).", "HSE06 ΔSCF core-level binding energy from a ground state and a spin-polarised core-hole run (40 atoms, 9 k-points): 15 min on 16 vCPUs (AMD EPYC).", "r²SCAN single point (10 atoms, 36 k-points): 9 s on 4 vCPUs (AMD EPYC).", "r²SCAN ΔSCF core-level binding energy from a ground state and a spin-polarised core-hole run (40 atoms, 9 k-points): 41 s on 16 vCPUs (AMD EPYC).", "Together these used 4.4 vCPU-hours."]}}